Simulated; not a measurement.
{"step": "Ru(cymene)(chd)* → Ru(cymene)* + chd*", "covered_by": "cymene*, 1 in the cell, or 0.6 a nm²", "abbreviations": {"cymene": "p-cymene, C10H14", "chd": "1,3-cyclohexadiene, C6H8"}, "face": "Ru(10-15)", "about": "Part of a network of reactions for the thermal atomic layer deposition of Ru on itself. The slab was cut from the crystal at rev-vdW-DF2's lattice (a = 2.711, c = 4.276 Å), and is 7.2 Å thick, with its lowest 50% of atoms held. It has narrow (0001) terraces, between steps of both close-packed sorts. In rev-vdW-DF2's tests of this slab with Cl, CO and an adatom, a finer k-mesh than the energies' moved an energy of adsorption by up to 0.01 eV (0.6%), a wider cell (where the site was the same) by 0.01 eV (0.6%), and more held layers by 0.13 eV (7.0%), where the percentages are of those energies' mean size.", "method": "Plane-wave PAW DFT in our DFT code. rev-vdW-DF2 made the structures and vibrations, from starts that learned potentials proposed, and r²SCAN+rVV10, optB88-vdW and RPBE are single points on those structures. optB88-vdW is close kin to rev-vdW-DF2, so their agreement shows little. RPBE has no dispersion, so it binds large fragments too weakly, to the slab and to each other. A star marks what is adsorbed. Energies are electronic, with no zero-point energy unless they say so. PET-MAD ran with D3 dispersion. The slab is Ru100, with its lowest 50 atoms held, in a cell of 1.69 nm² by 25 Å, with a dipole correction. Its k-mesh is 2×2 shifted for structures and 2×2 shifted for energies, which are extrapolated from a Gaussian smearing of 0.2 eV. Each energy had a search for lower electronic states. rev-vdW-DF2's also tested for a magnet, and the other methods have spin only where it found one. In a bond or a structure the slab's atoms are marked (s) and the layer's (l), and z is from the slab's highest atom under the layer alone. Atoms count as bonded within 1.22 times the sum of their covalent radii plus 0.1 Å, and hollows of different stacking aren't told apart. Wavenumbers are with the slab held still, so by the reduced mass the stretch of a bond to one of its atoms is too low, by up to about half where that atom is much the lighter. The layer is held still too, so the stretch of a heavy atom's bond to one of its light atoms can be several times too low. The layer's copies are spectators, and whatever the equation names is added to them. Every structure has that same count, which stay whole on the slab but are arranged anew, and its energy is taken against the layer alone, as its own search arranged it, which needn't be the lowest way. What is added can squeeze the spectators into the rest of a small cell, which can cost more than on a wide face at this coverage. Only a metal atom that is added, bare or in a complex, may bond to spectators, and not if one of its ligands is their like. Any other bond to one counts as another species, and so as another step. Whether such a layer would form, or last at a process's temperature, isn't tested here. Each reactant and product is at its lowest found, in a cell of its own with the whole layer. But Ru(cymene)(chd)* was sought by landing the free molecule, so a lower form may lie behind a barrier. A path may pass through such a form, and the values still count from the given one.", "the_layer_alone_in_rev-vdW-DF2": {"copies_by_their_bonds": {"C to 1 Ru (×5); H to 1 Ru": 1}}, "search": "The learned potential PET-MAD began 32 scans, tried tops in 112 further arrangements of the spectators, and refined the lowest. Another search began from a low pose of Ru(cymene)(chd)* that DFT had relaxed. DFT tried only the lowest few paths, and a lower one may exist. Moves between sites, of the spectators too, are taken to be faster than the step.", "known_errors": ["Against 15 barriers of small molecules on Ru, Rh, Ir and NiAl, derived from measurements (three are those of functionals that match molecular beams, one of them RPBE), the mean absolute error was 0.41 eV (46% of the mean size) in rev-vdW-DF2, 0.50 (55%) in r²SCAN+rVV10, 0.35 (39%) in optB88-vdW and 0.16 (18%) in RPBE. On average rev-vdW-DF2 put the 7 from the gas 0.56 eV (77%) too low, the 5 splittings on the surface 0.29 eV (31%) too low and the 3 recombinations 0.28 eV (22%) too high. In rev-vdW-DF2, 29 differences between them of over 0.2 eV (0.87 on average) were 58% off, and 86% had the right sign. So rev-vdW-DF2 missed our pass mark (0.2 eV and 25%, with differences under 50% off and 85% right in sign). RPBE met it. Trends between faces are barely tested. No measured case had a halogen, a precursor or a large ligand, or was on Mo or a silicide.", "In all 26 whole reactions that were checked against tabulated enthalpies (of metal halides, carbonyls and RuO₄), all four methods put the way from the gaseous precursor to the film too far uphill, by a mean 1.6 to 1.9 eV a molecule (47% to 57% of the mean size). Their spread doesn't show this error, and how it's shared among the steps is unknown.", "That check is of clean faces. Among spectators only two values were checked, water's binding among O on Ru and CO's barrier to burning among O on Rh (with 0.44 of a layer, against the measured 0.5), and the mean absolute error was 0.18 eV (20% of the mean size) in rev-vdW-DF2, 0.33 (37%) in r²SCAN+rVV10, 0.18 (21%) in optB88-vdW and 0.27 (30%) in RPBE. These are too few for a pass.", "A lower arrangement may exist. A fragment that is no step's reactant has seldom had such a start.", "Of 161 random states and tops on covered faces, a search twice as long from another seed found one lower by over 0.1 eV for 29 (18%), by 1.12 eV at most, and only a higher one for 25. It found one for 1 of the 2 that had none.", "In 14 random cases with no spin in the narrower cells, VASP's r²SCAN+rVV10 gave the saddles' heights over their two ends within 0.008 eV of this program's on average (1.0% of their mean size), and 0.04 eV at worst."], "outcome": "The top is a saddle that was converged on DFT's forces, with a negative curvature along its mode. DFT relaxations from its two sides gave the structures before and after it. Those could stop at 0.05 eV/Å, so either may be a shelf and no true minimum. The Ru–C distance is already 2.58 Å in the minimum before this saddle, which is past what counts as a bond. DFT also followed that first stretch, and its top lies 0.11 eV lower in rev-vdW-DF2.", "top_above_the_reactants_eV": {"covered": {"rev-vdW-DF2": 0.94, "r²SCAN+rVV10": 0.99, "optB88-vdW": 0.99, "RPBE": 1.04, "range": "0.10 eV, 10% of their mean size (0.05 eV without RPBE)"}, "clean": {"rev-vdW-DF2": 0.48, "r²SCAN+rVV10": 0.54, "optB88-vdW": 0.39, "RPBE": 0.23}}, "top_above_the_free_molecule_eV": {"covered": {"rev-vdW-DF2": -4.21, "r²SCAN+rVV10": -4.84, "optB88-vdW": -4.06, "RPBE": 0.13, "range": "4.97 eV, 150% of their mean size (0.78 eV without RPBE)", "signs": "differ, but only by RPBE's"}, "clean": {"rev-vdW-DF2": -5.18, "r²SCAN+rVV10": -5.86, "optB88-vdW": -5.12, "RPBE": -1.82}}, "rise_of_the_top_from_the_clean_face_eV": {"rev-vdW-DF2": 0.98, "r²SCAN+rVV10": 1.02, "optB88-vdW": 1.06, "RPBE": 1.96, "range": "0.98 eV, 78% of their mean size (0.08 eV without RPBE)", "signs": "agree"}, "entrance": "PET-MAD pressed the molecule through the layer onto the slab and lifted it off in several ways, and DFT relaxed only the highest point of the lowest one or two, with the height of its centre held and springs that keep its bonds from stretching far, which can raise it. A point whose layer then moved by over 0.8 Å is passed over, so the easiest way in may be lower. It lay 6.2 Å from the slab, and at 0.13 eV against the free molecule in rev-vdW-DF2. It was still 1.5 Å above the layer there, so that energy probably comes from bending the molecule or rearranging the layer, which weren't told apart. It may be a real cost of getting ready to bind, or may be the search's. The layer moved by up to 0.3 Å in that relaxation, so a point further in may lie higher.", "rates": {"about": "By transition-state theory, at kT/h over the highest in free energy of the top and the two sides, with no tunnelling, diffusion or count of equivalent paths. Where two fragments meet, a constant is per site, and is to be multiplied by both coverages. The adsorbate's atoms vibrate harmonically on a rigid slab, with imaginary modes and those under 50 cm⁻¹ raised to that, which understates the entropy of what is loosely bound. They leave out the layer's own vibrations and the entropy of its arrangements. The products apart have no energy here, so no rise to them is counted.", "°C": [200, 300, 400], "forward": {"rev-vdW-DF2_zero_point_change_to_the_top_eV": 0.03, "rev-vdW-DF2_prefactor_over_the_top_at_300_°C_per_s": "2.2e+13", "log10_rate_constant_per_s": {"rev-vdW-DF2": [2.9, 4.8, 6.1], "r²SCAN+rVV10": [2.4, 4.3, 5.7], "optB88-vdW": [2.4, 4.4, 5.7], "RPBE": [1.9, 3.9, 5.4], "range": [1.0, 0.9, 0.7], "range_without_RPBE": [0.5, 0.5, 0.4]}}, "from_the_gas": {"about": "Of an ideal gas that is trapped at every collision, and then either leaves or takes this step, on 15 sites a nm². It assumes a free way to where the path begins, which may be a ready hole in the layer, so the real chance may be orders of magnitude lower.", "collisions_per_site_and_s_at_10_Pa": [4500.0, 4100.0, 3800.0], "log10_chance_per_collision_if_the_way_in_is_free": {"rev-vdW-DF2": [0.0, 0.0, 0.0], "r²SCAN+rVV10": [0.0, 0.0, 0.0], "optB88-vdW": [0.0, 0.0, 0.0], "RPBE": [-7.1, -6.9, -6.8], "range": [7.1, 6.9, 6.8], "range_without_RPBE": [0.0, 0.0, 0.0]}}}, "in_rev-vdW-DF2": {"apart": {"Ru(cymene)(chd)*": "Ru to 5 Ru; C to 1 Ru (×7); C to 2 Ru"}, "along_the_path": {"before": {"eV_against_the_top_on_the_structures_mesh": -0.12, "parting_Ru1–C38_Å": 2.58, "bonded": "Ru to 5 Ru; C to 1 Ru (×8); C to 2 Ru"}, "top": {"eV_against_the_top_on_the_structures_mesh": 0.0, "parting_Ru1–C38_Å": 3.08, "bonded": "Ru to 5 Ru; C to 1 Ru (×7); C to 2 Ru (×2)"}, "after": {"eV_against_the_top_on_the_structures_mesh": -0.39, "parting_Ru1–C38_Å": 3.88, "bonded": "Ru to 5 Ru; C to 1 Ru (×7); C to 2 Ru"}}, "at_the_top": {"bonds_to_the_slab_Å": {"Ru1–Ru(s)": [2.49, 2.54, 2.54, 2.67, 2.7], "C6–Ru(s)": [2.32], "C7–Ru(s)": [2.17], "C9–Ru(s)": [2.52], "C11–Ru(s)": [2.17], "C22–Ru(s)": [2.39], "C26–Ru(s)": [2.25, 2.42], "C28–Ru(s)": [2.12], "C30–Ru(s)": [2.24, 2.52], "C38–Ru(s)": [2.45]}, "own_bonds_Å": {"C2–C6": 1.51, "C6–C7": 1.43, "C7–C9": 1.45, "C9–C11": 1.45, "C11–C12": 1.52, "C12–C14": 1.54, "C12–C18": 1.52, "Ru1–C22": 2.5, "C11–C22": 1.45, "Ru1–C24": 2.12, "C6–C24": 1.46, "C22–C24": 1.45, "C26–C28": 1.44, "C28–C30": 1.45, "C30–C32": 1.52, "C32–C35": 1.54, "C26–C38": 1.46, "C35–C38": 1.53}, "bader_charge_e": -0.8, "bader_charges_e": {"Ru1": 0.15, "C2": 0.02, "C6": -0.07, "C7": -0.11, "C9": -0.14, "C11": -0.09, "C12": 0.09, "C14": 0.02, "C18": 0.0, "C22": -0.13, "C24": -0.14, "C26": -0.19, "C28": -0.12, "C30": -0.17, "C32": 0.05, "C35": 0.04, "C38": -0.15}, "work_function_eV": {"the_layer_alone": 4.07, "with_it": 3.5}, "wavenumbers_cm-1": "54i 58 72 76 81 89 98 115 133 147 157 162 176 185 189 202 210 237 251 258 291 312 317 344 351 362 378 438 475 483 505 509 549 557 564 637 691 699 737 751 759 772 778 809 831 835 857 872 875 882 898 932 939 947 950 984 989 992 1014 1035 1041 1061 1087 1097 1118 1118 1148 1172 1174 1199 1227 1232 1256 1265 1272 1300 1306 1329 1333 1341 1345 1349 1361 1368 1372 1396 1404 1406 1415 1421 1429 1433 1440 1444 1448 2736 2828 2856 2857 2878 2905 2920 2931 2938 2943 2945 2945 2950 2971 2988 2991 2999 3005 3015 3033 3045 3064", "to_the_nearest_spectators_Å": ["H13–H(l) 1.88"], "structure_Å": "Ru1 0.00 0.00 0.56; C2 2.61 -1.73 2.74; H3 3.58 -2.10 2.36; H4 1.83 -2.46 2.46; H5 2.67 -1.69 3.84; C6 2.31 -0.36 2.18; C7 3.40 0.49 1.81; H8 4.43 0.15 1.94; C9 3.18 1.91 1.59; H10 4.08 2.54 1.53; C11 1.95 2.54 2.03; C12 2.02 3.80 2.89; H13 1.03 4.28 2.86; C14 2.27 3.36 4.35; H15 2.27 4.24 5.02; H16 3.24 2.86 4.45; H17 1.49 2.66 4.70; C18 3.06 4.82 2.48; H19 3.01 5.69 3.15; H20 4.08 4.41 2.54; H21 2.90 5.18 1.45; C22 0.83 1.66 2.24; H23 -0.07 2.10 2.68; C24 1.00 0.23 2.42; H25 0.34 -0.27 3.13; C26 -3.72 -2.07 1.90; H27 -4.57 -1.37 2.12; C28 -3.95 -3.48 2.06; H29 -4.96 -3.87 2.18; C30 -2.77 -4.32 2.00; H31 -2.97 -5.40 2.15; C32 -1.53 -3.83 2.72; H33 -1.69 -4.00 3.80; H34 -0.66 -4.44 2.44; C35 -1.23 -2.34 2.47; H36 -1.01 -1.86 3.45; H37 -0.31 -2.25 1.87; C38 -2.36 -1.54 1.80; H39 -2.31 -0.47 2.04; Ru(s) -0.72 1.30 -1.49; Ru(s) 0.62 -1.21 -1.53; Ru(s) -2.03 -1.03 -0.57; Ru(s) 1.28 2.30 -0.02; Ru(s) 2.59 -0.12 -0.11; Ru(s) -4.59 -0.83 0.02; Ru(s) -3.25 -3.28 0.07; Ru(s) -1.93 -5.64 0.02; H(l) -0.71 3.95 2.23"}}, "doubts": ["Some of these results are doubtful; see the notes after them."], "notes_on_the_results": {"doubts": ["Ru(cymene)(chd)* has a ring that lies on the surface, and holds its Ru by only one carbon, so it's well on the way to splitting.", "On PET-MAD 6 of 56 starts of Ru(cymene)(chd)* broke up, so it may split where it reaches the slab, as most of those starts put it in a ready hole in the layer. Its state is only the lowest that stayed whole.", "Ru(cymene)(chd)* on the clean face has a ring that lies on the slab, and holds its Ru by only one carbon, so it's well on the way to splitting."]}, "run_times": ["a search for a fragment's layers with the learned potential PET-MAD (220 atoms): 4,286 s on 16 vCPUs (AMD EPYC).", "anneals by molecular dynamics, and relaxations with a learned potential, and not DFT (124 atoms): 98 s on one shared H100.", "relaxations with a learned potential, and not DFT (124 atoms): 2 s on one shared H100.", "rev-vdW-DF2 relaxation of a slab in our DFT code, 6 runs (124 atoms): 366 to 767 s each on 16 vCPUs (AMD EPYC, Intel Xeon).", "rev-vdW-DF2 single point on a slab in our DFT code, with a search for lower electronic states, 3 runs (124 to 163 atoms): 75 to 1,983 s each on 16 vCPUs (AMD EPYC, Intel Xeon).", "a search for a fragment's poses with the learned potential PET-MAD (139 atoms): 2,611 s on 16 vCPUs (AMD EPYC).", "a search for a step's saddles with the learned potential PET-MAD, 3 runs (139 to 163 atoms): 2,301 to 4,636 s each on 16 vCPUs (AMD EPYC, Intel Xeon).", "a search for a fragment's poses among spectators with the learned potential PET-MAD (163 atoms): 2,182 s on 16 vCPUs (Intel Xeon).", "rev-vdW-DF2 search for a saddle and its ends in our DFT code, with the learned potential PET-MAD choosing the steps, 4 runs (163 atoms): 1,838 to 14,029 s each on 16 vCPUs (AMD EPYC, Intel Xeon).", "r²SCAN+rVV10 single point on a slab in our DFT code, with a search for lower electronic states, 2 runs (124 to 163 atoms): 368 to 956 s each on 16 vCPUs (AMD EPYC, Intel Xeon).", "optB88-vdW single point on a slab in our DFT code, with a search for lower electronic states, 2 runs (124 to 163 atoms): 65 to 216 s each on 16 vCPUs (AMD EPYC, Intel Xeon).", "RPBE single point on a slab in our DFT code, with a search for lower electronic states, 2 runs (124 to 163 atoms): 62 to 129 s each on 16 vCPUs (AMD EPYC, Intel Xeon).", "rev-vdW-DF2 relaxation of a held top in our DFT code, with the learned potential PET-MAD choosing the steps, 2 runs (163 atoms): 156 to 285 s each on 16 vCPUs (AMD EPYC, Intel Xeon).", "rev-vdW-DF2 force constants of an adsorbate by finite differences in our DFT code, 7 runs (163 atoms): 1,509 to 3,786 s each on 16 vCPUs (Intel Xeon)."]}